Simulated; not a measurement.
{"subject": "Diffusion of one Pd adatom at a B step (with a triangular microfacet) of Au(111)", "series": ["Adatoms at a B step (with a triangular microfacet) of Au(111), in which the adatom changes", "Pd adatoms at a B step (with a triangular microfacet) of metals' close-packed faces, in which the substrate's metal changes"], "substrate": "The cell has Au₉₆ and one adatom, in 11.60 × 13.60 Å at 90°, and is 25.6 Å high. It was cut from the fcc crystal (a = 4.101 Å in r²SCAN+rVV10), with close-packed rows along x, and its lowest 48 atoms are held. The slab is the vicinal (3 3 2) face, whose straight steps have no kinks and lie only five or six rows apart. The clean slab was relaxed in each semilocal method, also from one random shake, which found nothing lower by over 0.02 eV. No other reconstruction was tried, whatever the real face does.", "method": {"r²SCAN+rVV10": "Plane-wave PAW in the DFT code, with a cutoff of 450 eV (the middle of a smooth one), 3 × 3 k-points centred on Γ, Gaussian smearing of 0.15 eV extrapolated to zero, and a dipole correction. Sites and saddles were run without spin, unless a test of each found a lower magnetic state. Each site and saddle is converged to 0.03 eV/Å on DFT's own forces, and each saddle's DFT curvature along its path is negative or nearly zero, unless a doubt says otherwise. Forces had an SCF tolerance of 1e-6 eV an atom, which is looser than the default. Each energy had the default, and the program's search for lower electronic states.", "PBEsol": "Converged in the same way at its own lattice constant (-0.4%), with a cutoff of 420 eV. Its points began at r²SCAN+rVV10's, and it had no search of its own for other sites or paths.", "RPBE": "Converged in the same way at its own lattice constant (+2.4%), with a cutoff of 420 eV. Its points began at r²SCAN+rVV10's, and it had no search of its own for other sites or paths.", "search": "The learned potential PET-MAD-S v1.6.0, corrected to this case's 30 r²SCAN+rVV10 points, proposed the structures. From 19 unlike places it found 6 sites and traced 8 paths between sites, and 3 exchanges with one surface atom, of which DFT followed the lowest if it came within about 0.6 eV of the hops. Every energy here is DFT's, but which sites a saddle joins, and the stability of each point in other directions, rest on that corrected potential.", "left_out": "The energies have no zero-point or thermal part, and no spin–orbit coupling. The cell is neutral, and the surface has no defects but those named."}, "known_errors": ["Against 5 measured barriers along steps, r²SCAN+rVV10's median error is 35% (0.27 eV), and against 10 measured Ehrlich–Schwoebel barriers it is 0.15 eV (120% of their mean size), with 0.68 eV the worst. PBEsol's are 39% and 136%, and RPBE's 30% and 98%. Always guessing the median measured value would err by 18% and 0.05 eV (44%), so both miss our marks. It was noticed afterwards that one measured descent probably counts from a trap at the step's brink. Counted so, r²SCAN+rVV10's median error falls to 0.10 eV (85%), which still misses. Real steps have kinks, at which descent can be easier. On flat faces, mostly of metals, r²SCAN+rVV10's barriers have a median error of 26% against 87 measurements, which misses our mark of 20%.", "Against 26 measured adsorption energies of metal atoms, nearly all on metals, r²SCAN+rVV10's median error is 26% (0.53 eV; always guessing the measured median gives 15%), and it binds too strongly in 21. That misses our mark of 10%.", "A harder search from other starts, begun on another potential, was made for 7 random cases of this sort (1 slower one had not ended, and may do worse). It changed none of 27 barriers by over 0.03 eV, and 1 more had a value in only one of the searches. Rearranged structures are only met by chance, and it met one over 0.1 eV below the usual search's lowest in none of those cases.", "In 4 random cases at steps, one more layer with a finer k-mesh and more vacuum changed barriers by a mean of 0.02 eV (4% of their mean size) and at most 0.05 eV, and adsorption energies by a mean of 0.01 eV (1% or less of their mean size) and at most 0.01 eV. It changed one case's Ehrlich–Schwoebel barriers by more, from +0.09 to -0.06 eV by a hop, and from -0.07 to -0.16 by exchange. Wider terraces weren't tried. "], "meanings": "An adsorption energy is from the clean slab and the free atom, and is negative where the atom binds. The terrace's hop runs along the step, between the first and second rows behind the edge's own. A barrier for descending counts from the lowest site at the brink, or from the terrace's if the brink has none. An Ehrlich–Schwoebel barrier is the descent's saddle less that of the terrace's hop. In an exchange the adatom takes the place of an atom of the edge, and pushes it out to the step's foot. Exchange on the terrace and along the foot isn't covered, though on some (100) faces it is the terrace's easier move.", "energies_eV": {"barrier for hopping on the terrace": {"r²SCAN+rVV10": 0.078, "PBEsol": 0.105, "RPBE": 0.067}, "barrier for hopping along the step's foot": {"PBEsol": 0.476, "RPBE": 0.338}, "barrier for descending by a hop": {"r²SCAN+rVV10": 0.64, "PBEsol": 0.655, "RPBE": 0.511}, "Ehrlich–Schwoebel barrier, by a hop": {"PBEsol": 0.421, "RPBE": 0.306}, "barrier for descending by exchange": {"r²SCAN+rVV10": 0.251, "PBEsol": 0.32, "RPBE": 0.262}, "Ehrlich–Schwoebel barrier, by exchange": {"PBEsol": 0.085, "RPBE": 0.057}, "adsorption energy at the step's foot": {"r²SCAN+rVV10": -3.978, "PBEsol": -3.902, "RPBE": -2.68}}, "agreement_between_methods": ["The barrier for hopping along the step's foot spans 0.138 eV among these 3 methods, or 33% of their mean size.", "The adsorption energy at the step's foot spans 1.298 eV among these 3 methods, or 37% of their mean size.", "Of descent by a hop and descent by exchange, descent by exchange is lower in r²SCAN+rVV10, PBEsol and RPBE.", "They agree on the sign of each energy that more than one of them gives."], "rates_per_second": {"about": "At 25, 100, 250 and 400 °C, for crossing one copy of that saddle from the site that its barrier counts from, by transition-state theory with no tunnelling or recrossing. Every method takes r²SCAN+rVV10's prefactors, which treat the adatom alone, on a held slab, as a quantum harmonic oscillator. The prefactors haven't been checked against measurements, and an error of 0.1 eV in a barrier changes a rate 49-fold at 25 °C and 5.6-fold at 400 °C.", "hopping on the terrace": {"prefactor": "2.3e12, 2.3e12, 2.3e12, 2.3e12 (from vibrations of 2.6, 2.8 and 4.8 THz at the site, and 3.3 and 4.7 THz across the saddle)", "note": "The barrier is under 3 kT from 25 °C in RPBE, and from 100 °C in r²SCAN+rVV10, and from 250 °C in PBEsol. The motion is then no longer by separate hops, and the rate is only a scale.", "r²SCAN+rVV10": "1.1e11, 2.0e11, 4.1e11, 6.0e11", "PBEsol": "3.9e10, 8.8e10, 2.2e11, 3.7e11", "RPBE": "1.7e11, 2.9e11, 5.2e11, 7.2e11", "fastest_over_slowest": "4.4, 3.3, 2.3, 1.9"}, "hopping along the step's foot": {"prefactor": "2.0e12, 2.0e12, 2.0e12, 2.0e12 (from vibrations of 2.3, 3.6 and 4.4 THz at the site, and 4.1 and 4.4 THz across the saddle)", "r²SCAN+rVV10": "5.4e4, 1.8e6, 9.8e7, 8.9e8", "PBEsol": "1.8e4, 7.5e5, 5.3e7, 5.5e8", "RPBE": "3.9e6, 5.5e7, 1.1e9, 6.0e9", "fastest_over_slowest": "2.2e2, 73, 21, 11"}, "descending by a hop": {"prefactor": "2.4e12, 2.4e12, 2.4e12, 2.4e12 (from vibrations of 2.8, 2.9 and 4.9 THz at the site, and 3.7 and 4.5 THz across the saddle)", "r²SCAN+rVV10": "3.6e1, 5.4e3, 1.6e6, 3.8e7", "PBEsol": "2.0e1, 3.4e3, 1.2e6, 3.0e7", "RPBE": "5.5e3, 3.0e5, 2.8e7, 3.6e8", "fastest_over_slowest": "2.7e2, 88, 24, 12"}, "descending by exchange": {"prefactor": "2.3e12, 2.3e12, 2.3e12, 2.3e12 (assumed to be that for hopping on the terrace, so these rates may be tenfold off or more)", "r²SCAN+rVV10": "1.3e8, 9.3e8, 8.7e9, 3.0e10", "PBEsol": "9.0e6, 1.1e8, 1.9e9, 9.2e9", "RPBE": "8.6e7, 6.6e8, 6.9e9, 2.5e10", "fastest_over_slowest": "15, 8.5, 4.6, 3.3"}}, "sites_and_saddles_in_r²SCAN+rVV10": {"terrace site": {"nearest_neighbours_A": "3 Au at 2.62", "distance_beyond_the_edge's_row_A": -3.11, "height_over_the_edge's_row_A": 2.08, "most_displaced_atom_of_the_slab": "Au, by 0.15 Å", "adatom's_Bader_charge_e": 0.08, "adatom's_Hirshfeld_moment_muB": 0.0, "change_in_the_work_function_eV": -0.24, "atoms_around_the_adatom_A": "Pd 0.00 0.00 0.00; Au 0.00 -1.39 -2.22; Au 1.57 1.11 -1.79; Au -1.57 1.11 -1.79; Au 0.00 3.42 -1.49; Au 2.91 -1.34 -2.17; Au -2.92 -1.34 -2.17"}, "saddle on the terrace": {"energy_over_the_terrace_site_eV": 0.078, "nearest_neighbours_A": "2 Au at 2.59, 1 Au at 2.79", "distance_beyond_the_edge's_row_A": -3.74, "height_over_the_edge's_row_A": 2.08, "most_displaced_atom_of_the_slab": "Au, by 0.25 Å", "adatom's_Bader_charge_e": 0.08, "adatom's_Hirshfeld_moment_muB": 0.0, "change_in_the_work_function_eV": -0.22, "adatom's_rough_share_of_the_motion_along_the_path": 0.71, "atoms_around_the_adatom_A": "Pd 0.00 0.00 0.00; Au -1.07 -0.83 -2.20; Au 0.58 1.82 -1.75; Au 1.88 -0.73 -1.93; Au -2.33 1.57 -1.48; Au 0.47 -3.15 -2.47; Au 3.43 1.66 -1.62"}, "site at the brink": {"energy_over_the_terrace_site_eV": -0.114, "nearest_neighbours_A": "1 Au at 2.60, 2 Au at 2.62", "distance_beyond_the_edge's_row_A": -0.69, "height_over_the_edge's_row_A": 2.0, "most_displaced_atom_of_the_slab": "Au, by 0.14 Å", "adatom's_Bader_charge_e": 0.06, "adatom's_Hirshfeld_moment_muB": 0.0, "change_in_the_work_function_eV": -0.23, "atoms_around_the_adatom_A": "Pd 0.00 0.00 0.00; Au 0.00 -1.43 -2.17; Au -1.54 1.11 -1.80; Au 1.54 1.12 -1.80; Au 2.89 -1.37 -2.08; Au -2.90 -1.37 -2.08"}, "saddle of the descent by a hop": {"energy_over_the_terrace_site_eV": 0.526, "nearest_neighbours_A": "2 Au at 2.55", "distance_beyond_the_edge's_row_A": 0.98, "height_over_the_edge's_row_A": 1.73, "most_displaced_atom_of_the_slab": "Au, by 0.19 Å", "adatom's_Bader_charge_e": 0.07, "adatom's_Hirshfeld_moment_muB": 0.0, "change_in_the_work_function_eV": -0.2, "adatom's_rough_share_of_the_motion_along_the_path": 0.91, "atoms_around_the_adatom_A": "Pd 0.00 0.00 0.00; Au 1.63 -0.66 -1.85; Au -1.64 -0.66 -1.84; Au 0.00 -2.98 -2.08; Au 0.00 0.96 -3.56; Au 2.93 -3.09 -2.13; Au -2.93 -3.09 -2.13"}, "saddle of the descent by exchange": {"energy_over_the_terrace_site_eV": 0.137, "nearest_neighbours_A": "1 Au at 2.56, 1 Au at 2.62, 1 Au at 2.71, 1 Au at 2.90", "distance_beyond_the_edge's_row_A": -0.8, "height_over_the_edge's_row_A": 1.63, "most_displaced_atom_of_the_slab": "Au, by 1.03 Å, with its neighbours 1 Pd at 2.56, 1 Au at 2.66, 1 Au at 2.70, 1 Au at 2.85, 1 Au at 2.92 Å", "adatom's_Bader_charge_e": 0.07, "adatom's_Hirshfeld_moment_muB": 0.0, "change_in_the_work_function_eV": -0.12, "adatom's_rough_share_of_the_motion_along_the_path": 0.28, "atoms_around_the_adatom_A": "Pd 0.00 0.00 0.00; Au -0.36 2.10 -1.43; Au 1.24 -1.50 -1.76; Au -1.64 -1.37 -1.67; Au 2.35 1.02 -1.36; Au -3.02 1.06 -1.41; Au -0.25 0.16 -3.83"}, "site at the step's foot": {"nearest_neighbours_A": "1 Au at 2.59, 2 Au at 2.75, 2 Au at 2.76", "distance_beyond_the_edge's_row_A": 2.4, "height_over_the_edge's_row_A": -0.18, "most_displaced_atom_of_the_slab": "Au, by 0.42 Å", "adatom's_Bader_charge_e": 0.06, "adatom's_Hirshfeld_moment_muB": 0.0, "change_in_the_work_function_eV": -0.04, "atoms_around_the_adatom_A": "Pd 0.00 0.00 0.00; Au 0.00 -0.94 -2.41; Au 1.45 -2.33 -0.19; Au -1.46 -2.33 -0.19; Au 1.45 1.67 -1.65; Au -1.46 1.67 -1.65; Au 2.91 -0.73 -2.04; Au -2.91 -0.73 -2.04"}, "saddle along the step's foot": {"energy_over_the_terrace_site_eV": -0.417, "nearest_neighbours_A": "1 Au at 2.61, 1 Au at 2.63, 2 Au at 2.75", "distance_beyond_the_edge's_row_A": 2.41, "height_over_the_edge's_row_A": -0.06, "most_displaced_atom_of_the_slab": "Au, by 0.25 Å", "adatom's_Bader_charge_e": 0.07, "adatom's_Hirshfeld_moment_muB": 0.0, "change_in_the_work_function_eV": -0.08, "adatom's_rough_share_of_the_motion_along_the_path": 0.77, "atoms_around_the_adatom_A": "Pd 0.00 0.00 0.00; Au 0.00 -2.60 -0.24; Au 0.00 1.76 -1.95; Au -1.46 -0.79 -2.19; Au 1.46 -0.79 -2.19; Au -2.88 -2.42 -0.32; Au 2.88 -2.42 -0.32; Au 2.90 1.65 -1.82; Au -2.90 1.65 -1.82"}}, "clean_surface": {"work_function_eV": {"r²SCAN+rVV10": 5.19, "PBEsol": 5.21, "RPBE": 4.96}}, "free_atom": {"moment_muB": {"r²SCAN+rVV10": 0.0, "PBEsol": 0.0, "RPBE": 0.0}}, "run_times": ["r²SCAN+rVV10 relaxation of a bulk metal in the DFT code (1 atoms): 8 s on 8 vCPUs (AMD EPYC).", "r²SCAN+rVV10 relaxation of a clean slab (96 atoms): 1,033 s on 16 vCPUs (Intel Xeon).", "search for sites and paths on the learned potential PET-MAD-S v1.6.0 (97 atoms): 405 s on 8 vCPUs (Intel Xeon).", "r²SCAN+rVV10 single points that steer the search in the DFT code, 8 runs (97 atoms): 14 to 28 s each on one H100.", "search for sites and paths on the learned potential PET-MAD-S v1.6.0, corrected to the DFT points so far, 2 runs (97 atoms): 611 to 637 s each on 8 vCPUs (AMD EPYC).", "r²SCAN+rVV10 points that settle a minimum, and its search for lower states, in the DFT code, 4 runs (97 atoms): 51 to 61 s each on one H100.", "r²SCAN+rVV10 points that settle a saddle, and its search for lower states, in the DFT code, 4 runs (97 atoms): 59 to 76 s each on one H100.", "r²SCAN+rVV10 single point of a clean slab, with the search for lower states, in the DFT code (96 atoms): 1,670 s on 16 vCPUs (Intel Xeon).", "r²SCAN+rVV10 states of a free atom in the DFT code (1 atoms): 108 s on 8 vCPUs (AMD EPYC).", "r²SCAN+rVV10 single points for the adatom's vibrations in the DFT code, 6 runs (97 atoms): 28 to 30 s each on one H100.", "PBEsol relaxation of a bulk metal in the DFT code (1 atoms): 7 s on 8 vCPUs (AMD EPYC).", "PBEsol relaxation of a clean slab, 2 runs (96 atoms): 101 to 1,015 s each on 16 vCPUs (Intel Xeon, Intel Xeon 6975P-C).", "PBEsol single point of a clean slab, with the search for lower states, in the DFT code (96 atoms): 1,478 s on 16 vCPUs (Intel Xeon).", "PBEsol states of a free atom in the DFT code (1 atoms): 14 s on 8 vCPUs (AMD EPYC).", "PBEsol points that settle a minimum, and its search for lower states, in the DFT code, 3 runs (97 atoms): 31 to 42 s each on one H100.", "PBEsol points that settle a saddle, and its search for lower states, in the DFT code, 4 runs (97 atoms): 34 to 46 s each on one H100.", "RPBE relaxation of a bulk metal in the DFT code (1 atoms): 7 s on 8 vCPUs (AMD EPYC).", "RPBE relaxation of a clean slab, 2 runs (96 atoms): 78 to 1,030 s each on 16 vCPUs (AMD EPYC, Intel Xeon Platinum 8488C).", "RPBE single point of a clean slab, with the search for lower states, in the DFT code (96 atoms): 596 s on 16 vCPUs (Intel Xeon).", "RPBE states of a free atom in the DFT code (1 atoms): 18 s on 8 vCPUs (AMD EPYC).", "RPBE points that settle a minimum, and its search for lower states, in the DFT code, 3 runs (97 atoms): 32 to 39 s each on one H100.", "RPBE points that settle a saddle, and its search for lower states, in the DFT code, 4 runs (97 atoms): 41 to 43 s each on one H100."]}